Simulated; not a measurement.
{"formula": "Pt2ZrAl", "space_group": "P6_3/mmc", "property": "surface energy and work function", "of": {"face": "(1 0 -1 0)", "terminations": ["2 Al, with Pt2Zr at 1.23 Å beneath it as cut", "Pt2Zr, with Pt2Zr at 1.23 Å beneath it as cut"]}, "method": {"name": "r²SCAN on a slab", "program": "dft", "known_error": "In our r²SCAN tests, work functions were 0.2 eV too low on average and up to 0.7 (37 faces of 16 crystals), and five elements' mean surface energies within 21% of measurement; compounds' are untested."}, "notes": ["The surface stress is rough: in our test on one face of a metal, it went from 0.8 to 1.9 N/m with the mesh and the thickness.", "The cut breaks 16.2 Pt–Al (2.58 Å), 16.2 Zr–Al (3.29 Å), 10.8 Pt–Zr (2.84 Å) and 5.4 Pt–Pt (2.89 Å) bonds per nm², for the two new faces together.", "The slab's two sides differ, so its energy and stress are their means, and any pair of numbers is in the order of the terminations.", "The slab is bare and stoichiometric. A learned potential (PET-OMat) chose its cut and starting positions, from which r²SCAN relaxed it, with its middle held. A reconstruction may have been missed, and no other thickness was tried.", "The values leave out spin–orbit coupling."], "structure": {"cell": {"a": 4.272, "c": 8.684}, "sites": [["Zr", "2c", "1/3", "2/3", 0.25], ["Pt", "4f", "1/3", "2/3", 0.587], ["Al", "2a", 0, 0, 0]], "relaxed_in": "r²SCAN", "starting_structure": "a guess, made by putting other elements into a known structure and scaling its cell", "slab": {"atoms": 24, "thickness_A": 11.1, "surface_cell": {"a": 4.27, "b": 8.68, "gamma": 90.0}}}, "values": {"mean_surface_energy_J_per_m2": 2.07, "work_function_eV": [4.15, 4.07], "mean_tensile_surface_stress_averaged_over_directions_N_per_m": 0.9, "outer_atoms_move_out_from_slab_middle_A": [{"Al": -0.13}, {"Zr": -0.26, "Pt": -0.17}]}, "ground_state": {"method": "r²SCAN", "program": "dft", "energy_above_hull_meV_per_atom": 0, "magnetic_order": "none"}, "notes_on_the_results": {"notes": ["Another cut of this face gives 2.09 J/m²."]}, "run_times": {"this_property": ["The learned potential PET-OMat, first guess at the structure, which DFT may not use (8 atoms): 7 s on 4 vCPUs (AMD EPYC).", "The learned potential PET-OMat, screening and relaxations of candidate slabs, 4 runs (at most 112 atoms): from 25 s (1 face) to 3.1 min (13 faces) on 16 vCPUs, summing to 5.4 min.", "r²SCAN relaxation in a fixed cell, 5 runs (cell with vacuum): from 30 s (24 atoms, 45 k-points, 6 steps) to 2.9 min (64 atoms, 18 k-points, 5 steps) on 16 vCPUs, summing to 7.8 min.", "r²SCAN single point, 6 runs: from 12 s (16 atoms, 169 k-points, cell with vacuum) to 2.4 min (32 atoms, 78 k-points, cell with vacuum) on 16 vCPUs, summing to 7.0 min.", "r²SCAN single point, 3 runs (8 atoms): from 24 s (1,352 k-points) to 2.5 min (1,560 k-points) on 4 vCPUs (Intel Xeon), summing to 4.3 min.", "Together these used 5.7 vCPU-hours.", "These runs were for 5 cuts of its faces together."]}}